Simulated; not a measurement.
{"film": "amorphous In–Hf oxide (In:Hf = 5:1)", "defect": "an oxygen vacancy", "series": "Oxygen vacancies in amorphous In–Hf oxide (In:Hf = 5:1), from site to site", "method": "Plane-wave PAW DFT in our DFT code, at the one k-point (¼, ¼, ¼) and at the film's own fixed lattice. r²SCAN found the structures, with the middle of a smooth cutoff at 330 eV in the searches and then at 540 eV. HSE06, DD-PBE0 and HISS are single points at those structures, at 510 eV. DD-PBE0 has 1/ε∞ = 0.243 of exact exchange, by the film's calculated ε∞, and HISS is a double range-separated hybrid. An even number of electrons was relaxed without spin, and then tested for a lower magnetic state in r²SCAN, but in the hybrids only at saddles with a narrow gap. \"HSE06, relaxed\" is no single point, but has each structure converged again in HSE06. At each charge DFT relaxed starting structures about the site, and for a full shell that stayed there a learned potential proposed more. The lowest form at the site was taken, which needn't be the lowest in the cell. Where hops were searched, it then settled, step by step, into any lower minimum that it reaches with its electrons kept, either over less than 0.2 eV or, if that minimum is no hop away, by a way no higher than its lowest hop. Values are for the settled form unless they say otherwise. A vacancy lies at that O site of the perfect film which is left over when all O are matched to those by the least movement, so it can move while trapped electrons stay on some of the same metals. An ionised one often settles at another site, and its main level then includes that move. Annealing, which wasn't done, would let an ionised one find lower sites and the glass close up further about it, and so raise its levels. Where no other start held two electrons, some moved metals or an O by 1 to 3 Å to make room for them, and how fast such a form arises is unknown. A formation energy has the Fermi level at the conduction edge, counts O from ½O₂ and H from ½H₂ at rest, and has Kumagai and Oba's correction for a charge's images. A level (q/q′) is the Fermi level at which those charges tie. Levels are counted from the same method's conduction edge in the perfect cell, with its atoms at rest, so a negative one is in the gap and a positive one in the band. That edge is at Γ, from a 2×2×2 mesh. Electrons that spread over more than a quarter of the atoms are the band's, and give no value. Atoms' shares and charges, lengths and harmonic wavenumbers are r²SCAN's. A free energy adds the ideal gas and three modes for each atom that comes or goes, and no other change in the film's vibrations or edges. To see whether the glass itself had relaxed, each full shell's form was undone, with any missing O put back in the best of up to 25 holes. A form one hop away wasn't, and may include such a gain. It's the end of one of the lowest few hops, and others may end lower. A metal counts as bonded to O and to H within 2.65 and 2.45 Å for In and 2.75 and 2.45 Å for Hf. A bond to O is broken or made if it passes that by 0.15 Å on both sides. Coordinates are in Å from the O, the vacant site, the H or the middle of two H.", "film's_making": "The film is modelled by 6 cubic and periodic cells of 155 atoms, with no surface and no hydrogen of their own. They're fully oxidised (In at +3, Hf at +4), so no cation dopes them, and they have no carriers. A learned potential cooled each from a melt, at 30 K/ps from 1,900 to 700 K, at no pressure. Its cations began mixed at random, and cells so small can't show whether they would separate. 5 more of this film's cells were dropped for beginning to crystallise. r²SCAN relaxed the cells to zero pressure, though a cube keeps a shear stress, mostly of 1 to 2 GPa, and aged them: it put a vacancy (neutral, and +2) or a proton at each O, or a hydride beside each metal atom, relaxed, undid that and relaxed again, and kept forms that were over 0.04 eV lower with no O–O or metal–metal bond. A wider search can still find lower ones. A sputtered or ALD film isn't made so, and its structure may differ.", "known_errors": "A random sample of defects was repeated, across some tens of amorphous oxides of In or Sn with various other cations. At the same structures, 34 r²SCAN levels differed in VASP by 0.03 eV, and 70 formation energies by 0.05 (root mean squares; 2 and 4% of the gap). From each method's conduction edge, 136 levels lay on average 0.53 eV higher in r²SCAN than in the RPA with G₀W₀'s edge, and 0.38 higher in HSE06 (20 and 14% of G₀W₀'s gap). DD-PBE0's and HISS's differed from the RPA's by 2 and 4% of it (root mean squares), though their gaps are 19 and 23% wider. None of those was a one-electron level, or that of a hydroxyl's own search. The following tests are of the same methods in amorphous In–Ga–Zn oxides, and not in this film. At 34 sites r²SCAN's search was repeated with twice the effort and another seed. Of their 60 forms, 49 kept their energy within 0.05 eV. Seven came out lower, by up to 0.4 eV (about 30% of r²SCAN's gap), and four higher, by up to 0.75. Forms in five compositions were relaxed again in cells eight times as large, in r²SCAN at the lower cutoff and with no new search. Some bare vacancies then gave their electrons to the band, and fell by 0.4 to 1.5 eV (30% of r²SCAN's gap or more), so the small cell can hold forms that a film wouldn't. They were all three neutral ones whose filled level lay within 0.3 eV of the conduction edge, three of 13 from there to 0.7, and seven of nine at +1 within 0.6, but none of 13 deeper forms. With electrons kept at the defect, 39 levels moved by 0.05 eV (root mean square; 4% of that gap), and 81 formation energies by 0.06, but 20 others, in which more than five atoms move over 0.5 Å, by 0.18 (15%). Where the ionised vacancy barely stays at its site, how far it settles depends on the search. ", "lab_check": "Nothing that this method gives for defects in this film has been checked against measurements. Against six measured amorphous oxides with Sn or Mg, HSE06's gaps were on average 31% too narrow, and HISS's and DD-PBE0's 12 and 15% off (root mean squares). What follows is of the same method in oxides of In, Ga and Zn alone. We found no measured thermodynamic level or formation energy of this defect in an amorphous film, so those and their trends with composition are unchecked. In crystalline ZnO, each method makes the vacancy deep, with no stable +1 charge, as is observed. Its filled level's depth there was 32% (1.0 eV) less than its absorption peak's energy in HSE06, which misses our bar of 0.8 eV, and 9 to 11% less in DD-PBE0 and HISS. With no bar set, 53 neutral vacancies' filled levels in amorphous InGaZnO₄ were compared with the mean optical depths of states in two sorts of transistor, which were put down to vacancies only by comparison with DFT. On average HSE06's were 17 and 31% too shallow, DD-PBE0's 36 and 13% too deep, and HISS's within 15%. HSE06's gap of amorphous InGaZnO₄ is 21% under measured ones, and DD-PBE0's and HISS's are 8 to 9% over.", "cell": {"atoms": "In50 Hf10 O95", "side_Å": 12.53, "film's_density_g/cm³": 7.47}, "site": "cell 6, site 76 (In3), an O that was chosen at random, apart from its cell's others", "that_O_in_the_perfect_film": {"its_metals_(and_how_many_O_each_has)": "In at 2.06 Å (6 O), In at 2.11 Å (6 O), In at 2.16 Å (7 O)", "Bader_charge_e": -1.29, "electron's_potential_energy_over_the_mean_at_O_eV": 0.36, "atoms_within_3.5_Å_xyz": "O 0.00 0.00 0.00; In 1.55 -0.27 -1.32; In -1.71 1.24 0.13; In -0.56 -1.68 1.25; O -1.51 0.10 2.18; O -1.95 0.55 -1.96; O 1.20 1.76 -1.98; O 1.26 -1.31 2.30; O -1.06 -2.80 -0.41; O 2.85 1.15 0.07; O 0.15 -1.49 -2.72; O 1.93 -2.38 -0.54; In -1.90 -1.60 -1.88; In 1.48 2.75 -0.03; O -0.61 3.11 0.18; In 2.62 0.23 1.92; O 1.33 1.82 2.45"}, "cell's_gap_eV": {"r²SCAN": 1.57, "HSE06": 2.51, "DD-PBE0": 3.14, "HISS": 3.43, "HSE06, relaxed": 2.55}, "calculated_static_permittivity_in_the_correction": 18.2, "charges": [{"charge": "+2", "starting_structures": "28, of which 2 went to another place or bonding", "film's_change": {"furthest_move": "O by 1.13 Å", "move_over_0.5_Å": "4 O and 1 Hf", "bonds_broken": "3 In–O and 1 Hf–O", "bonds_made": "1 In–O and 1 Hf–O"}, "atoms_within_3.5_Å_xyz": "O -0.90 0.25 1.44; O 0.44 1.30 -1.26; In 1.62 -0.38 -1.26; In -1.69 1.41 -0.11; In -0.84 -1.89 1.57; O 1.19 -1.29 2.28; O -2.05 0.47 -2.02; O -1.08 -2.70 -0.31; O 0.12 -1.44 -2.63; O 2.83 1.10 0.04; O 1.85 -2.36 -0.52; In 1.48 2.75 0.04; In -1.98 -1.66 -1.85; In 2.65 0.20 1.94; O 1.41 1.87 2.34; O -0.61 3.29 0.18; In -0.31 1.29 -3.21; In -0.41 1.17 3.27", "formation_energy_eV": {"r²SCAN": 2.24, "HSE06": 2.27, "DD-PBE0": 2.86, "HISS": 3.34, "HSE06, relaxed": 2.32}, "of_which_the_images'_correction_in_r²SCAN_eV": 0.3, "a_lower_form_one_hop_away": {"hop": "the vacancy moves", "barrier_in_r²SCAN_eV": 0.95, "formation_energy_eV": {"r²SCAN": 1.44, "HSE06": 1.54, "DD-PBE0": 2.12, "HISS": 2.58, "HSE06, relaxed": 1.6}}}, {"charge": "+1", "starting_structures": "6, of which 6 gave electrons to the conduction band", "no_form": "r²SCAN found none here, and the hybrids weren't tried."}, {"charge": "0", "starting_structures": "38, of which 13 gave electrons to the conduction band", "trapped_electrons": {"of_the_highest_filled_level": "In with 3 O has 33% (and gains 0.90 e)"}, "film's_change": {"furthest_move": "O by 0.90 Å", "move_over_0.5_Å": "5 O and 1 Hf", "bonds_broken": "2 In–O and 1 Hf–O", "bonds_made": "1 In–O and 2 Hf–O"}, "atoms_within_3.5_Å_xyz": "O -0.97 0.33 1.61; In 1.67 -0.10 -1.09; In -1.76 1.43 0.05; In -0.80 -1.80 1.53; O -1.86 0.57 -1.90; O -0.99 -2.66 -0.37; O 1.21 -1.34 2.25; O 1.27 1.86 -1.96; In -1.99 -1.61 -1.87; O -0.06 -1.42 -2.84; In 2.58 0.21 1.91; O 2.98 1.34 0.18; O -0.57 3.23 0.11; In 1.55 2.92 -0.06; O 1.39 1.86 2.44", "trapped_electrons'_Kohn–Sham_level_eV": {"r²SCAN": -0.13, "HSE06": -0.47, "DD-PBE0": -1.06, "HISS": -0.76, "HSE06, relaxed": -0.68}, "formation_energy_eV": {"r²SCAN": 3.17, "HSE06": 2.93, "DD-PBE0": 2.95, "HISS": 3.44, "HSE06, relaxed": 2.93}}], "level_(+2/0)_from_the_conduction_edge_eV": {"r²SCAN": 0.46, "HSE06": 0.33, "DD-PBE0": 0.05, "HISS": 0.05, "HSE06, relaxed": 0.3}, "that_level_with_the_lower_forms_one_hop_away_eV": {"r²SCAN": 0.87, "HSE06": 0.7, "DD-PBE0": 0.41, "HISS": 0.43, "HSE06, relaxed": 0.66}, "stable_charge_at_the_conduction_edge,_before_any_hop": {"r²SCAN": "+2", "HSE06": "+2", "DD-PBE0": "+2", "HISS": "+2", "HSE06, relaxed": "+2"}, "those_methods_agree_on_it": true, "notes": ["At charge 0, in r²SCAN, the highest filled level lies over the conduction edge or within 0.3 eV of it, so in a larger cell the band may take its electrons.", "At charge 0, r²SCAN's search found a way under 0.2 eV high on which it gives electrons to the conduction band."], "note_on_the_runs": "A run of rough relaxations has up to four, with the time of all and the steps of the longest.", "run_times": ["rough r²SCAN relaxations of a search, in our DFT code, 38 runs (154 to 155 atoms): 72 to 2,762 s each on 4 vCPUs (AMD EPYC, Intel Xeon).", "relaxations with a learned potential, and not DFT, 2 runs (154 atoms): 8 to 9 s each on one shared H100.", "r²SCAN relaxation and single point, in our DFT code, 3 runs (154 to 155 atoms): 283 to 693 s each on 8 vCPUs (AMD EPYC, Intel Xeon).", "single points in HSE06, DD-PBE0, HISS, with the search for lower states, in our DFT code, 3 runs (154 to 155 atoms): 50 to 73 s each on one H100.", "HSE06 relaxation and single point, in our DFT code, 3 runs (154 to 155 atoms): 23 to 51 s each on one H100.", "the molecule O₂ in each method, in our DFT code (2 atoms): 53 s on one H200.", "r²SCAN force constants by finite differences, in our DFT code (155 atoms): 489 s on 8 vCPUs (Intel Xeon).", "single points in r²SCAN, HSE06, DD-PBE0, HISS, with the search for lower states, in our DFT code (155 atoms): 130 s on one H100.", "single points in HSE06, with the search for lower states, in our DFT code (155 atoms): 38 s on one H100."]}